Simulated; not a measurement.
{"formula": "CrReO4", "space_group": "C2/m", "property": "magnetocrystalline anisotropy and orbital moments", "method": {"name": "r²SCAN with spin–orbit coupling, by second variation with a local stand-in for r²SCAN's exchange–correlation kernel in the spins' response", "program": "dft", "known_error": "On 20 ferromagnetic metals in our tests, given their measured structures and orders, it had the measured easy direction for 15 and the anisotropy constant within a factor of two for 10, but another order can reverse its sign."}, "notes": ["These values belong to the calculated collinear order, which may well not be the real one, and another order would have others.", "The finest k-mesh has 1,344 points, with 139 empty bands and a smearing of 0.1 eV.", "In the calculated order, spins are opposed in half of the Cr–Cr pairs at 2.85 Å. The real crystal's pattern can be another.", "An element's sites are numbered as they come in the structure.", "The remaining notes are on the crystal's structure and ground state.", "A non-collinear magnetic order, of which none was calculated, may be lower.", "The magnetic orders were compared without spin–orbit coupling, which is strong on Re, and can change which is lowest.", "r²SCAN+U can choose the wrong magnetic order, or give one to a crystal that really has none."], "caution": "The crystal's structure or ground state is in some doubt; see the notes after the results.", "values": {"anisotropy_constant_MJ_per_m3": null}, "structure": {"cell": {"a": 9.274, "b": 5.685, "c": 4.685, "beta": 92.22}, "sites": [["Cr", "4i", 0.2378, 0, 0.5077], ["Re", "4g", 0, 0.2772, 0], ["O", "4i", 0.094, 0, 0.8123], ["O", "4i", 0.3828, 0, 0.2138], ["O", "8j", 0.145, 0.2609, 0.2987]], "relaxed_in": "r²SCAN+U (U = 1 eV on Cr)", "starting_structure": "a measured one from the Crystallography Open Database"}, "ground_state": {"method": "r²SCAN+U", "program": "dft", "energy_above_hull_meV_per_atom": 0, "magnetic_order": "antiferromagnetic"}, "notes_on_the_results": {"notes": ["None of the figures below is given as a value, since it is an oxide or a halide that comes out as a metal, which is often false and then spoils the anisotropy.", "Spin–orbit coupling is added to the collinear state by second variation. In r²SCAN the spin moments within atomic spheres are Cr ±2.29, Re ±0.38, O1 ±0.04 μB. This calculation leaves out the U, so its moments and gap differ from the ground state's. The magnetic atoms are taken to be those of Cr.", "The easiest direction comes out as [0.04 1 0.24]. Spins along [−0.07 −0.16 1] cost 1.88 meV per magnetic atom more, and along [1 −0.16 0.31], the hardest, 2.70. The barrier between the first two is K = 4.87 MJ/m³, to within about 0.03 from the k-points and their smearing. The order has less symmetry than the crystal, and this is for the domain whose spins are reversed by the shortest step along [1 −1 0] and kept by that along [110].", "Orbital moments within atomic spheres, in second variation, with the spins along [0.04 1 0.24] and then along [−0.07 −0.16 1], and positive where parallel to the atom's spin: Cr −0.040 and −0.033; Re −0.034 and −0.096; O1 0.001 and 0.005; O2 0.001 and 0.002 μB.", "The remaining notes are on the crystal's structure and ground state.", "An atom of Cr has a shortest bond of 1.94 Å, against 1.78 in the starting structure. So it may have ended in a higher spin state than the real crystal's, and then the structure, moments and gap aren't the real one's.", "In its magnetic order, a distortion strains the crystal by up to 0.3% and shifts atoms by up to 0.01 Å, which is averaged out in the structure that is given.", "The crystal comes out as a metal with its U, which suits insulators: a U favours moments, and an order of charges or orbitals that would open a gap can be missed."]}, "run_times": {"this_property": ["r²SCAN single point with force-theorem magnetic anisotropy, 2 runs (24 atoms, 168 k-points, spin-polarised): 1.9 min and 7.5 min (1,344-point k-mesh for the non-self-consistent bands) on 16 vCPUs (AMD EPYC).", "pymatgen, Ewald sums of magnetic dipoles: 1 s on 4 vCPUs (AMD EPYC).", "Together these used 2.5 vCPU-hours."]}}